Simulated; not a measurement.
{"formula": "Ti2AuSi2", "space_group": "P4/mbm", "property": "plasma frequency and Fermi velocity", "method": {"name": "r²SCAN", "program": "The DFT code and BoltzTraP2 26.3.1", "known_error": "In our tests on 28 metals, its plasma frequencies missed the measured ones by 13% in the median and were mostly too high, most of all in the magnets Fe and FeSn, at 1.7 and 2.6 times the measured."}, "notes": ["BoltzTraP2 interpolated the bands from 147 irreducible k-points. The sums over the Fermi surface are at 300 K, without spin–orbit coupling. The plasma frequency is Drude's, unscreened. All electrons are taken to have one mean free path λ, which isn't calculated. Correlations that make electrons heavier are left out."], "values": {"plasma_frequency_eV": 2.71, "rms_fermi_velocity_1e5_m_per_s": 2.88, "resistivity_times_mean_free_path_1e-16_ohm_m2": 20.8, "lowest_plasma_frequency_eV": 2.47, "highest_plasma_frequency_eV": 3.12, "resistivity_times_mean_free_path_along_best_axis_1e-16_ohm_m2": 16.1, "resistivity_times_mean_free_path_along_worst_axis_1e-16_ohm_m2": 24.3}, "structure": {"cell": {"a": 6.422, "c": 3.66}, "sites": [["Ti", "4g", 0.1714, 0.6714, 0], ["Au", "2b", 0, 0, 0.5], ["Si", "4h", 0.3736, 0.8736, 0.5]], "relaxed_in": "r²SCAN", "starting_structure": "a calculated one from the Alexandria database"}, "ground_state": {"method": "r²SCAN", "program": "dft", "energy_above_hull_meV_per_atom": 28, "magnetic_order": "none"}, "notes_on_the_results": {"notes": ["The plasma frequency is 2.47 eV in the ab plane and 3.12 along c, with a root mean square of 2.71. On their own k-mesh, these sums have 0.51 states per eV and atom at the Fermi level.", "The resistivity times λ is 24.3 × 10⁻¹⁶ Ω m² in the ab plane and 16.1 along c, with a harmonic mean of 20.8."]}, "run_times": {"this_property": ["r²SCAN single point with band energies (10 atoms, 300 k-points, bands at 60 k-points): 13 s on 4 vCPUs (Intel Xeon).", "r²SCAN single point with band energies, 2 runs (10 atoms, 300 k-points): 8 s (bands at 320 k-points) and 9 s (bands at 147 k-points) on 16 vCPUs.", "BoltzTraP2, band interpolation and Boltzmann transport, 2 runs (10 atoms, 6 bands): 3 s (60 irreducible k-points) and 3 s (147 irreducible k-points) on 4 vCPUs (Intel Xeon).", "Together these used 5.8 vCPU-minutes."]}}